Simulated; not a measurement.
{"material": "amorphous Zn₇₂Ge₂₈ oxide", "nominal_atomic_percent": {"Ge": 12.28, "O": 56.14, "Zn": 31.58}, "how_its_cells_were_made": "The learned potential PET-MAD-S 1.6 cooled 6 melts of about 98 atoms (starting temperature 3000 to 3500 K) at 66 to 78 K/ps, with its pressure corrected to DFT's, to 45% of their starting temperature, and then to 300 K in a few ps. VASP, in r²SCAN+rVV10 without spin, then relaxed each glass's atoms and volume at 0 K. Springs kept the hot anions from pairing. So fast a quench leaves more disorder than a real glass has, and the composition may really crystallise or unmix.", "cell": "Number 1 of 6. One cell's values scatter about the glass's.", "atoms_in_the_cell": {"Ge": 12, "O": 55, "Zn": 31}, "structure": {"method": "A learned potential's quench, last relaxed in r²SCAN+rVV10 by our DFT code.", "cubic_cell_side_angstrom": 10.693, "positions_angstrom": {"Ge": [[10.09, 1.51, 8.73], [7.25, 9.6, 4.78], [3.8, 10.5, 9.35], [3.38, 8.04, 5.82], [6.71, 9.41, 10.62], [3.66, 0.43, 6.08], [3.69, 1.65, 1.2], [6.99, 5.0, 6.76], [0.09, 5.11, 3.48], [0.63, 1.3, 6.0], [0.92, 9.75, 10.04], [2.12, 4.64, 8.87]], "O": [[1.14, 6.21, 2.44], [2.45, 1.28, 2.47], [1.89, 7.64, 6.66], [6.73, 5.53, 2.4], [0.35, 10.37, 6.5], [6.08, 10.58, 3.95], [6.11, 8.45, 1.25], [7.03, 7.92, 4.34], [10.58, 8.6, 9.21], [4.41, 8.03, 7.26], [2.59, 9.18, 9.68], [8.84, 0.37, 8.31], [3.21, 1.12, 10.29], [7.15, 6.72, 7.17], [6.05, 1.94, 8.54], [7.68, 0.05, 0.5], [0.66, 5.36, 8.14], [3.53, 9.67, 5.12], [4.96, 1.53, 6.05], [1.53, 3.81, 3.1], [3.41, 8.94, 2.16], [0.98, 8.84, 3.68], [7.85, 4.94, 5.23], [8.1, 4.2, 7.86], [7.25, 2.43, 3.16], [3.16, 6.03, 9.29], [5.38, 9.77, 9.43], [4.59, 3.63, 4.07], [8.96, 8.28, 1.55], [10.54, 1.96, 4.61], [1.34, 4.2, 10.4], [8.93, 5.9, 10.32], [3.27, 0.14, 7.74], [9.67, 4.03, 2.53], [0.08, 4.83, 5.28], [7.91, 2.1, 5.76], [3.79, 5.89, 1.61], [3.71, 6.81, 4.61], [9.72, 7.86, 6.35], [7.57, 8.42, 9.4], [6.18, 5.29, 9.87], [2.34, 1.51, 5.49], [3.94, 3.35, 1.17], [8.85, 10.09, 4.21], [0.59, 9.7, 1.04], [0.0, 2.38, 7.28], [0.76, 0.67, 9.41], [5.1, 0.71, 1.53], [9.5, 6.45, 3.58], [7.42, 3.17, 0.53], [9.59, 2.81, 9.76], [2.89, 3.49, 7.86], [7.15, 9.82, 6.54], [9.73, 1.26, 2.09], [5.33, 4.52, 6.72]], "Zn": [[8.49, 6.88, 5.2], [7.89, 4.28, 3.37], [5.07, 9.67, 2.57], [10.56, 7.77, 2.55], [4.57, 5.87, 10.59], [7.23, 1.06, 7.27], [0.38, 6.37, 6.5], [6.8, 1.58, 1.46], [6.24, 8.47, 7.59], [2.21, 4.69, 1.37], [10.19, 4.68, 9.54], [2.89, 2.78, 4.01], [7.49, 6.42, 9.05], [4.64, 2.87, 7.71], [7.37, 7.43, 2.45], [9.51, 9.34, 7.63], [7.47, 5.11, 0.7], [10.49, 9.16, 5.06], [7.11, 3.27, 9.34], [9.33, 3.51, 6.03], [1.93, 10.04, 2.55], [9.26, 2.76, 1.0], [5.01, 4.55, 2.38], [4.4, 5.16, 5.2], [2.9, 7.23, 2.72], [6.1, 2.06, 4.62], [0.57, 2.16, 2.75], [9.3, 10.19, 1.61], [9.38, 7.77, 10.45], [8.73, 1.37, 4.01], [2.75, 7.65, 8.43]]}}, "density": {"method": "The volume that VASP's r²SCAN+rVV10 gave after the learned potential's quench.", "known_error": "It was 4% from the measured density (root mean square) in 45 oxide glasses and dense films.", "g_per_cm3": 5.13}, "thermal_conductivity": {"method": "Calculated by the harmonic theory of Allen and Feldman, in r²SCAN+rVV10 without spin, by our plane-wave PAW DFT code. That relaxed the cell's atoms again at its volume, to 0.003 eV/Å, and found its force constants by perturbation theory, at 500 eV and Γ. They were interpolated to 4×4×4 wavevectors, with the long-ranged forces of the Born charges. A mode's diffusivity sums its couplings to the others by the heat flux, and we gave that sum's delta function a Gaussian's standard deviation of 0.99 meV, which is four spacings of the lower half of the modes. The modes have Bose–Einstein statistics, and the structure is frozen at every temperature. Anharmonicity, the long free paths of sound waves, any electrons' heat and a film's interfaces are left out.", "known_error": "It usually reads low, and it failed its check on films. For about 55 bulk oxide glasses at room temperature, it gave a median 0.8 of the measured value, and 0.65 to 1.1 for eight in ten. About a quarter of those were measured as diffusivities, which we multiplied by our own heat capacities. For 19 oxide and nitride films the median was 0.8 too, but that range was 0.5 to 1.6, and it predicted the changes between one laboratory's films no better than assuming none. In–Zn and In–Ga–Zn oxides read 0.45 to 0.75, and no oxide of Hf or Zr could be checked. Other temperatures are nearly unchecked, and the cold values can be much lower still, as Si₃N₄'s was at 100 K.", "at_300_k_w_per_m_k": 0.679, "along_x_y_and_z_at_300_k_w_per_m_k": [0.68, 0.697, 0.66], "by_temperature_w_per_m_k": {"100 K": 0.434, "150 K": 0.539, "200 K": 0.605, "250 K": 0.649, "300 K": 0.679, "400 K": 0.716, "500 K": 0.736, "600 K": 0.748}}, "dielectric_response": {"method": "Perturbation theory in r²SCAN+rVV10 by our DFT code, on a shifted 2×2×2 mesh, with the ions' part from the harmonic modes at Γ. One soft mode can dominate that part in a cell.", "known_error": "These weren't themselves checked against measurements. In 356 oxide cells both constants were a median 2% above those of a method in VASP, whose static constant erred by about 25% against measured oxides. That one was 1.6 to 1.8 times too high for five of nine films with much La or Zr, and only 0.4 to 0.6 of the four highest measured constants, those of Nb₂O₅, SrTa₂O₆, LaLuO₃ and a bismuth borate.", "electronic_dielectric_constant": 3.71, "static_dielectric_constant": 11.1, "mean_born_charges_e": {"Ge": 3.32, "O": -1.91, "Zn": 2.11}}, "run_times": ["r²SCAN+rVV10 relaxation, perturbation theory with a field and Allen–Feldman sums in our DFT code (98 atoms): 620 s on 16 vCPUs (AMD EPYC)."]}